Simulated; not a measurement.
{"series": "Films of LaCu2Si2 (space group I4/mmm) with diffuse faces", "what_changes": "the face and the current's direction", "about": "These values are gathered from the members' own records, and the series may have further members that aren't given here. A pair of members is compared in the methods that have both. The methods disagree on it if two put it in opposite orders, each by more than any stated margin, and it's otherwise too close to tell if one is within that margin. Signs are counted likewise. A percentage is null where the mean size is within the margin. Agreement between methods doesn't show that they're right.", "quantities": [{"quantity": "the resistivity at 10 nm and 295 K, in µΩ cm", "methods_and_checks": ["Plane-wave PAW DFT, on perfect crystals, each at its functional's own 0 K lattice. Each film or square line is a flawless single crystal at 295 K, with the bulk's bands, and with walls that are assumed to scatter every electron diffusely. Grain boundaries, liners, surface states and confinement are left out, so the narrowest widths only show that model's limit. It's solved in the relaxation-time approximation, in which each state takes the transport time of the nearest patch of the Fermi surface in the bulk's full Boltzmann solution for scattering by phonons. A mean is over 192 evenly spread orientations, as for long grains in series. This model passed its lab check on elemental metals' films. With diffuse faces the main method differed from 16 measured rises in resistivity of thin single-crystal films, of 6 elemental metals and nearly all from one laboratory, by 39% on average (12 too low), where our limit for passing is 50%, and gave about half of the one magnet's. It differed from 12 less certain values by a factor of 1.5 on average. An earlier study of this model missed a stricter limit on more films. Lines are unchecked. No compound has a firm check. The indices count a conventional cell whose a, b and c are 4.15, 4.15 and 9.89 Å."], "members": [{"member": "(001), with the current along [100]", "r²SCAN": 18.6, "PBEsol": 17.6, "RPBE": 18.1, "r²SCAN with spin–orbit coupling": 18.7}, {"member": "(001), with the current at right angles to [100]", "r²SCAN": 18.6, "PBEsol": 17.6, "RPBE": 18.1, "r²SCAN with spin–orbit coupling": 18.7}, {"member": "(100), with the current along [010]", "r²SCAN": 23.4, "PBEsol": 22.1, "RPBE": 23.0, "r²SCAN with spin–orbit coupling": 23.4}, {"member": "(100), with the current at right angles to [010]", "r²SCAN": 18.6, "PBEsol": 18.3, "RPBE": 18.9, "r²SCAN with spin–orbit coupling": 18.5}, {"member": "(110), with the current along [1-11]", "r²SCAN": 18.6, "PBEsol": 18.2, "RPBE": 18.9, "r²SCAN with spin–orbit coupling": 18.6}, {"member": "(110), with the current at right angles to [1-11]", "r²SCAN": 19.0, "PBEsol": 18.2, "RPBE": 19.1, "r²SCAN with spin–orbit coupling": 19.0}, {"member": "(101), with the current along [010]", "r²SCAN": 23.2, "PBEsol": 22.0, "RPBE": 22.9, "r²SCAN with spin–orbit coupling": 23.3}, {"member": "(101), with the current at right angles to [010]", "r²SCAN": 18.7, "PBEsol": 17.9, "RPBE": 18.8, "r²SCAN with spin–orbit coupling": 18.6}, {"member": "(111), with the current along [1-10]", "r²SCAN": 19.4, "PBEsol": 18.3, "RPBE": 19.3, "r²SCAN with spin–orbit coupling": 19.5}, {"member": "(111), with the current at right angles to [1-10]", "r²SCAN": 18.6, "PBEsol": 18.0, "RPBE": 18.7, "r²SCAN with spin–orbit coupling": 18.5}], "agreement": {"margin": 0.2, "all methods": {"on_each_member's_sign": {"agree": 10, "disagree": 0}, "on_each_pair's_order": {"agree": 23, "disagree": 0, "too_close_to_tell": 22}}, "PBEsol against r²SCAN": {"on_each_member's_sign": {"agree": 10, "disagree": 0}, "on_each_pair's_order": {"agree": 23, "disagree": 0, "too_close_to_tell": 22}, "mean_difference": -0.85, "mean_absolute_difference_as_percent_of_the_mean_size": 4.3, "mean_absolute_difference_in_changes_between_members_as_percent_of_their_mean_size": 22.2}, "RPBE against r²SCAN": {"on_each_member's_sign": {"agree": 10, "disagree": 0}, "on_each_pair's_order": {"agree": 26, "disagree": 0, "too_close_to_tell": 19}, "mean_difference": -0.09, "mean_absolute_difference_as_percent_of_the_mean_size": 1.4, "mean_absolute_difference_in_changes_between_members_as_percent_of_their_mean_size": 20.7}, "r²SCAN with spin–orbit coupling against r²SCAN": {"on_each_member's_sign": {"agree": 10, "disagree": 0}, "on_each_pair's_order": {"agree": 29, "disagree": 0, "too_close_to_tell": 16}, "mean_difference": 0.01, "mean_absolute_difference_as_percent_of_the_mean_size": 0.4, "mean_absolute_difference_in_changes_between_members_as_percent_of_their_mean_size": 5.6}}}]}